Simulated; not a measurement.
{"subject": "Diffusion of one Re adatom on bare MgO(100)", "series": ["Adatoms on bare MgO(100), in which the adatom changes", "Re adatoms on bare faces of compounds and semiconductors, in which the substrate changes"], "substrate": "The cell has Mg₄₈O₄₈ and one adatom, in 11.87 × 11.87 Å at 90°, and is 19.7 Å high. The slab was cut from the bulk crystal, with 3 planes, of which the lowest is held. Its back is bare. Its lattice constants are r²SCAN+rVV10's. The clean slab was relaxed in each semilocal method, also from one random shake, which found nothing lower by over 0.02 eV.", "method": {"r²SCAN+rVV10": "Plane-wave PAW in the DFT code, with a cutoff of 570 eV (the middle of a smooth one), 2 × 2 k-points shifted off Γ, Gaussian smearing of 0.01 eV extrapolated to zero, and a dipole correction. Spin is collinear, with a free moment. Each site and saddle is converged to 0.03 eV/Å on DFT's own forces, and each saddle's DFT curvature along its path is negative or nearly zero, unless a doubt says otherwise. Forces had an SCF tolerance of 1e-6 eV an atom, which is looser than the default. Each energy had the default, and the program's search for lower electronic states.", "rev-vdW-DF2": "Converged in the same way in the same cell, with a cutoff of 510 eV. Its points began at r²SCAN+rVV10's, and it had no search of its own for other sites or paths.", "PBEsol": "Converged in the same way in the same cell, with a cutoff of 510 eV. Its points began at r²SCAN+rVV10's, and it had no search of its own for other sites or paths.", "HSE06+D3(BJ)": "Single points on r²SCAN+rVV10's structures, at 510 eV, with the search for lower electronic states. D3 has its published weights, under which its coefficients can jump along a path, so the barriers are HSE06's without it. Only each route's highest saddle was repeated.", "search": "The learned potential PET-MAD-S v1.6.0 and then PET-OMat-S v1.0.0, corrected to this case's 14 r²SCAN+rVV10 points, proposed the structures. From 6 unlike places it found 2 sites and traced 1 path between sites. Exchange with the surface's atoms isn't covered. Every energy here is DFT's, but which sites a saddle joins, and the stability of each point in other directions, rest on that corrected potential. One more round let routes stop at minima beneath the surface that lie above the lowest site, and gave no clearly lower route on the corrected potential.", "left_out": "The energies have no zero-point or thermal part, and no spin–orbit coupling. The cell is neutral, and the surface has no defects but those named."}, "known_errors": ["Against 87 measured barriers on flat faces, mostly of metals, r²SCAN+rVV10's median error is 26% (0.08 eV), more often too high than too low, which misses our mark of 20%. Between cases that share an adatom or a substrate and differ by over 0.1 eV, it has the right order in 169 of 186 pairs, with a mean error of 47% of the mean difference. The measurements have errors too, and those of different laboratories sometimes differ severalfold. Only 9 of them aren't on metals (Ge(001), Si(001), TiO2(110), graphene), and there the median error is 31% (0.09 eV), or 26% in PBEsol.", "Against 26 measured adsorption energies of metal atoms, nearly all on metals, r²SCAN+rVV10's median error is 26% (0.53 eV; always guessing the measured median gives 15%), and it binds too strongly in 21. That misses our mark of 10%.", "A harder search from other starts, begun on another potential, was made for 19 random cases of this sort (4 slower ones, on the less symmetric faces above all, had not ended, and may do worse). It changed 1 of 18 barriers by over 0.03 eV (+0.12 eV), and 3 more had a value in only one of the searches. Rearranged structures are only met by chance, and it met one over 0.1 eV below the usual search's lowest in 4 of those cases. In one its lowest site was 0.1 eV (3%) lower.", "Thicker or wider slabs of this sort weren't tried with an adatom."], "meanings": "An adsorption energy is from the clean slab and the free atom, and is negative where the atom binds. A barrier for hopping is the highest saddle on the lowest route that was found from the adatom's lowest site to a copy of it, less that site's energy. A structure counts as rearranged, and not as a site, if an atom of the slab has left its place, or if the adatom lies over 2 Å below where it would touch the slab from above (by covalent radii).", "doubts": ["Some of these results are doubtful; see the notes after them."], "energies_eV": {"barrier for hopping, in the easiest direction": {"r²SCAN+rVV10": 0.473, "rev-vdW-DF2": 0.548, "PBEsol": 0.674, "HSE06": 0.324}, "adsorption energy": {"r²SCAN+rVV10": -1.144, "rev-vdW-DF2": -0.953, "PBEsol": -1.241, "HSE06+D3(BJ)": -1.051}}, "agreement_between_methods": ["The barrier for hopping spans 0.350 eV among these 4 methods, or 69% of their mean size.", "The adsorption energy spans 0.288 eV among these 4 methods, or 26% of their mean size.", "They agree on the sign of each energy that more than one of them gives."], "rates_per_second": {"about": "At 25, 100, 250 and 400 °C, for crossing one copy of that saddle from the site that its barrier counts from, by transition-state theory with no tunnelling or recrossing. Every method takes r²SCAN+rVV10's prefactors, which treat the adatom alone, on a held slab, as a quantum harmonic oscillator. The prefactors haven't been checked against measurements, and an error of 0.1 eV in a barrier changes a rate 49-fold at 25 °C and 5.6-fold at 400 °C.", "hopping, in the easiest direction": {"prefactor": "3.7e12, 3.6e12, 3.6e12, 3.6e12 (from vibrations of 1.5, 1.5 and 5.8 THz at the site, and 1.8 and 2.1 THz across the saddle)", "r²SCAN+rVV10": "3.7e4, 1.5e6, 1.0e8, 1.0e9", "rev-vdW-DF2": "2.0e3, 1.4e5, 1.9e7, 2.8e8", "PBEsol": "1.5e1, 2.9e3, 1.2e6, 3.2e7", "HSE06": "1.2e7, 1.5e8, 2.7e9, 1.3e10", "fastest_over_slowest": "8.2e5, 5.3e4, 2.4e3, 4.2e2"}}, "routes_in_r²SCAN+rVV10": {"barrier for hopping, in the easiest direction": "Routes of this height span the whole plane. On the corrected potential one of them has 1 move, of 3.0 Å, and advances by (3.0, 0.0) Å."}, "sites_and_saddles_in_r²SCAN+rVV10": {"lowest site": {"nearest_neighbours_A": "1 O at 1.89, 4 Mg at 2.94", "height_over_the_clean_slab's_outermost_atom_A": 1.95, "most_displaced_atom_of_the_slab": "Mg, by 0.13 Å", "adatom's_Bader_charge_e": -0.27, "adatom's_Hirshfeld_moment_muB": 2.78, "cell's_moment_muB": 3.0, "highest_filled_and_lowest_empty_level_at_the_sampled_k_points_from_the_vacuum_eV": {"r²SCAN+rVV10": [-3.54, -2.33], "HSE06+D3(BJ)": [-3.8, -1.94]}, "atoms_around_the_adatom_A": "Re 0.00 0.00 0.00; O 0.00 0.00 -1.89; Mg -1.56 1.56 -1.93; Mg -1.56 -1.56 -1.93; Mg 1.56 -1.56 -1.93; Mg 1.56 1.56 -1.93; O 0.00 2.98 -1.97; O 2.98 0.00 -1.97; O 0.00 -2.98 -1.97; O -2.98 0.00 -1.97; Mg 0.00 0.00 -4.10"}, "saddle of the hop": {"energy_over_the_lowest_site_eV": 0.473, "nearest_neighbours_A": "2 O at 2.57, 2 Mg at 2.77", "height_over_the_clean_slab's_outermost_atom_A": 2.2, "most_displaced_atom_of_the_slab": "Mg, by 0.12 Å", "adatom's_Bader_charge_e": -0.13, "adatom's_Hirshfeld_moment_muB": 4.64, "cell's_moment_muB": 5.0, "highest_filled_and_lowest_empty_level_at_the_sampled_k_points_from_the_vacuum_eV": {"r²SCAN+rVV10": [-4.06, -2.21], "HSE06+D3(BJ)": [-4.19, -1.81]}, "adatom's_rough_share_of_the_motion_along_the_path": 0.93, "atoms_around_the_adatom_A": "Re 0.00 0.00 0.00; O 1.45 0.00 -2.11; O -1.46 0.00 -2.11; Mg 0.00 1.60 -2.26; Mg 0.00 -1.60 -2.26; Mg 2.97 -1.50 -2.22; Mg 2.97 1.50 -2.22; Mg -2.97 -1.50 -2.22; Mg -2.97 1.50 -2.22; O 1.49 -2.99 -2.24; O 1.49 2.99 -2.24; O -1.50 -2.99 -2.24; O -1.50 2.99 -2.24"}}, "clean_surface": {"band_edges_on_a_Γ_centred_2x2_mesh_from_the_vacuum_eV": {"r²SCAN+rVV10": [-5.46, -1.36], "HSE06+D3(BJ)": [-6.11, -1.22]}, "the_same_at_the_k_points_of_the_adatom's_runs,_which_can_miss_the_edges": {"r²SCAN+rVV10": [-5.54, -1.15], "HSE06+D3(BJ)": [-6.19, -1.01]}}, "free_atom": {"moment_muB": {"r²SCAN+rVV10": 5.0, "rev-vdW-DF2": 5.0, "PBEsol": 5.0, "HSE06+D3(BJ)": 5.0}}, "notes_on_the_results": {"doubts": ["In r²SCAN+rVV10, rev-vdW-DF2, PBEsol and HSE06+D3(BJ) the spin differs between a site and its saddle. The barrier assumes that it changes freely, and a crossing of the two states elsewhere on the path could lie higher."]}, "run_times": ["r²SCAN+rVV10 relaxation of a clean slab (96 atoms): 101 s on 16 vCPUs (AMD EPYC).", "search for sites and paths on the learned potential PET-MAD-S v1.6.0 (97 atoms): 164 s on 8 vCPUs (AMD EPYC).", "r²SCAN+rVV10 single points that steer the search in the DFT code, 4 runs (97 atoms): 18 to 25 s each on one H100.", "search for sites and paths on the learned potential PET-OMat-S v1.0.0, corrected to the DFT points so far, 4 runs (97 atoms): 55 to 230 s each on 8 vCPUs (AMD EPYC, Intel Xeon).", "r²SCAN+rVV10 points that settle a minimum, and its search for lower states, in the DFT code (97 atoms): 46 s on one H100.", "r²SCAN+rVV10 points that settle a saddle, and its search for lower states, in the DFT code (97 atoms): 55 s on one H100.", "r²SCAN+rVV10 single point of a clean slab, with the search for lower states, in the DFT code (96 atoms): 78 s on 16 vCPUs (AMD EPYC).", "r²SCAN+rVV10 states of a free atom in the DFT code (1 atoms): 43 s on 8 vCPUs (AMD EPYC).", "r²SCAN+rVV10 single point of a clean slab, for its band edges, in the DFT code (96 atoms): 11 s on one H200.", "r²SCAN+rVV10 single points for the adatom's vibrations in the DFT code, 2 runs (97 atoms): 27 to 32 s each on one H100.", "rev-vdW-DF2 relaxation of a clean slab, 2 runs (96 atoms): 23 to 86 s each on 16 vCPUs (AMD EPYC).", "rev-vdW-DF2 single point of a clean slab, with the search for lower states, in the DFT code (96 atoms): 56 s on 16 vCPUs (AMD EPYC).", "rev-vdW-DF2 states of a free atom in the DFT code (1 atoms): 25 s on 8 vCPUs (AMD EPYC).", "rev-vdW-DF2 points that settle a minimum, and its search for lower states, in the DFT code (97 atoms): 31 s on one H100.", "rev-vdW-DF2 points that settle a saddle, and its search for lower states, in the DFT code (97 atoms): 110 s on one H100.", "PBEsol relaxation of a clean slab, 2 runs (96 atoms): 11 to 59 s each on 16 vCPUs (AMD EPYC).", "PBEsol single point of a clean slab, with the search for lower states, in the DFT code (96 atoms): 64 s on 16 vCPUs (AMD EPYC).", "PBEsol states of a free atom in the DFT code (1 atoms): 14 s on 8 vCPUs (AMD EPYC).", "PBEsol points that settle a minimum, and its search for lower states, in the DFT code (97 atoms): 35 s on one H100.", "PBEsol points that settle a saddle, and its search for lower states, in the DFT code (97 atoms): 36 s on one H100.", "HSE06+D3(BJ) single point of a clean slab, with the search for lower states, in the DFT code (96 atoms): 37 s on one H200.", "HSE06+D3(BJ) states of a free atom in the DFT code (1 atoms): 29 s on 8 vCPUs (AMD EPYC).", "HSE06+D3(BJ) single point of a clean slab, for its band edges, in the DFT code (96 atoms): 11 s on one H200.", "HSE06+D3(BJ) single points, with the search for lower states, in the DFT code (97 atoms): 96 s on one H100."]}